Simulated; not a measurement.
{"formula": "Ba3TmRu2O9", "space_group": "P6_3/mmc", "property": "Bader charges", "method": {"name": "r²SCAN, with Bader's analysis of the density", "program": "our DFT code", "known_error": "In our tests on ten compounds of lanthanides with 4f in the core, our DFT code's charge on the lanthanide was 0.03 to 0.08 e higher than VASP's, and no other element's differed by more."}, "notes": ["Sites are numbered by element in the order of the structure's list, and are given only where an element's atoms differ by 0.05 e or more.", "A Bader charge is not an oxidation state: in a salt it's usually smaller, and in an alloy it also counts how the atoms share the space.", "Our own script averages the atoms' charges, and gives any maximum of the density on a bond between two like atoms of a non-metal or metalloid to those atoms.", "The remaining notes are on the crystal's structure and ground state.", "Tm is calculated as trivalent, with its 4f electrons held in the core, so their moment and levels are left out. Its PAW file is pslibrary's, regenerated with an added f projector that was set by agreement with VASP.", "Tm's empty 4f level may really lie below the conduction band, and narrow the gap.", "r²SCAN can choose the wrong magnetic order, or give one to a crystal that really has none."], "caution": "The crystal's structure or ground state is in some doubt; see the notes after the results.", "values": {"mean_charges_e": {"Ba": 1.61, "Tm": 2.16, "Ru": 1.94, "O": -1.21}, "charges_of_unlike_sites_e": {"O1": -1.16, "O2": -1.23}, "mean_basin_volumes_Å3": {"Ba": 22.5, "Tm": 11.6, "Ru": 9.9, "O": 12.9}}, "structure": {"cell": {"a": 5.886, "c": 14.348}, "sites": [["Ba", "2b", 0, 0, 0.25], ["Ba", "4f", "1/3", "2/3", 0.096], ["Tm", "2a", 0, 0, 0], ["Ru", "4f", "1/3", "2/3", 0.6609], ["O", "6h", 0.5111, 0.0222, 0.25], ["O", "12k", 0.1746, 0.3492, 0.5872]], "relaxed_in": "r²SCAN", "starting_structure": "a measured one from the Crystallography Open Database"}, "ground_state": {"method": "r²SCAN", "program": "our DFT code", "energy_above_hull_meV_per_atom": 0, "magnetic_order_without_4f_moments": "antiferromagnetic"}, "notes_on_the_results": {"notes": ["The remaining notes are on the crystal's structure and ground state.", "Without a U, the gap in r²SCAN of a compound with moments on an open d shell can be several times too narrow.", "The ground state leaves out spin–orbit coupling, which is strong on Ru, and can change or remove the moments, and with them the order and any gap."]}, "run_times": {"this_property": ["Our DFT code, r²SCAN single point with Bader charges (30 atoms, 147 k-points, spin-polarised): 56 s on 16 vCPUs (AMD EPYC)."]}}